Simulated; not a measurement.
{"formula": "TlC3H2Se", "space_group": "P-1", "property": "effective masses", "method": {"name": "r²SCAN without spin–orbit coupling or phonons, as the bare bands' conductivity masses, averaged over each edge's carriers at 300 K", "program": "The DFT code and BoltzTraP2 26.3.1", "known_error": "Without spin–orbit coupling, masses in compounds of Tl, Pb, Bi, Po or At can be far off, and in our tests on two lead chalcogenides were about four times the measured ones or more."}, "notes": ["A carrier's mass is the harmonic mean over directions.", "The distance to the next band is the least at one k-point, among the states within 0.1 eV of the edge.", "Spin–orbit coupling on its heavy atoms can change the masses markedly.", "Coordinates of k are in the reciprocal axes of the conventional cell.", "The remaining notes are on the crystal's structure and ground state.", "The gap in r²SCAN is typically 20 to 30% too narrow, by our tests.", "With spin–orbit coupling a gap in r²SCAN is usually too narrow, so it needn't be nearer the real one than the gap without."], "caution": "Some of these results are doubtful; see the notes after them.", "values": {"electron_mass_mₑ": 0.68, "electron_masses_by_direction_mₑ": {"at 9° from b": 0.29, "at 18° from [1−11]": 1.4, "at 18° from the normal to the bc plane": 3.4}, "electron_density_of_states_mass_mₑ": 1.7, "effective_density_of_conduction_states_at_300_K_per_cm3": 5.5e+19, "conduction_bottom_at": "near k = (0.02, 0.48, 0.35)", "distance_to_the_next_conduction_band_eV": 0.01, "hole_mass_mₑ": 0.92, "hole_masses_by_direction_mₑ": {"at 5° from a": 0.39, "at 6° from the normal to the ac plane": 2.5, "at 4° from c": 3.6}, "hole_density_of_states_mass_mₑ": 2.1, "effective_density_of_valence_states_at_300_K_per_cm3": 7.5e+19, "valence_top_at": "zone-boundary point k = (0.5, −0.5, 0)", "distance_to_the_next_valence_band_eV": 0.03}, "structure": {"cell": {"a": 6.749, "b": 7.004, "c": 9.885, "alpha": 71.04, "beta": 86.13, "gamma": 88.98}, "sites": [["Tl", "2i", 0.0511, 0.1006, 0.1414], ["Tl", "2i", 0.4837, 0.4019, 0.852], ["C", "2i", 0.0201, 0.519, 0.3531], ["C", "2i", 0.1164, 0.3635, 0.5962], ["C", "2i", 0.1361, 0.3817, 0.4516], ["C", "2i", 0.3615, 0.8668, 0.5905], ["C", "2i", 0.3793, 0.8878, 0.4453], ["C", "2i", 0.4819, 0.9782, 0.6476], ["H", "2i", 0.2088, 0.2561, 0.67], ["H", "2i", 0.2518, 0.7623, 0.6594], ["H", "2i", 0.2423, 0.287, 0.4163], ["H", "2i", 0.2845, 0.7975, 0.4054], ["Se", "2i", 0.0479, 0.5431, 0.1538], ["Se", "2i", 0.4515, 0.9539, 0.8468]], "relaxed_in": "r²SCAN", "starting_structure": "a measured one from the Crystallography Open Database"}, "ground_state": {"method": "r²SCAN", "program": "dft", "energy_above_hull_meV_per_atom": 188, "magnetic_order": "none"}, "notes_on_the_results": {"notes": ["HSE06 puts the conduction bottom at zone-boundary point k = (0.5, −0.5, 0), so the electrons' masses may differ from these."]}, "run_times": {"this_property": ["r²SCAN single point with band energies, 6 runs (28 atoms, 24 k-points): from 8 s (bands at 2 k-points) to 42 s (bands at 277 k-points) on 16 vCPUs (AMD EPYC), summing to 3.0 min.", "BoltzTraP2, band interpolation and Boltzmann transport (28 atoms, 7 bands, 572 irreducible k-points): 7 s on 4 vCPUs (Intel Xeon).", "Together these used 48 vCPU-minutes."]}}